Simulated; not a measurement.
{"formula": "In7GaO12", "space_group": "C2/c", "property": "point defect", "of": {"defect": "Ga vacancy"}, "method": {"name": "HSE06 supercell at one k-point, with the atoms held where r²SCAN left them after a search in PBEsol, and corrected for its size", "program": "VASP 6.6.1, with our DFT code for the band gap and the permittivities, and pydefect 0.10.1 for the correction", "known_error": "This sort of defect wasn't checked systematically, but donors' levels deeper than 0.1 eV were 0.3 eV from measured ones on average, and anion vacancies' 0.5 eV."}, "notes": ["Charges from +3 to −3 were calculated, in a supercell of 80 atoms whose images lie 10.0 Å apart. There, at one mean-value k-point, away from Γ, VASP relaxed 62 defect structures with PBEsol, and then, with r²SCAN, the best at each charge that the defect held. A relaxation stops, often at its first step in the second functional, once it is predicted to gain under 4 meV more in the first or 8 meV in the second, and that gain is counted. One that runs out of steps may have up to 50 meV left. The size correction (after Kumagai and Oba) uses a static permittivity of 10.8 to 11.0 by axis.", "The remaining notes are on the crystal's structure and ground state.", "The gap of an oxide of Zn, Cd, In or tetravalent Sn in r²SCAN is often half the real one."], "caution": "Some of these results are doubtful; see the notes after them.", "structure": {"cell": {"a": 14.171, "b": 10.045, "c": 10.043, "beta": 134.84}, "sites": [["In", "4a", 0, 0, 0], ["In", "4e", 0, 0.2204, 0.25], ["In", "4e", 0, 0.7093, 0.25], ["In", "8f", 0.2148, 0.2512, 0.7178], ["In", "8f", 0.2446, 0.4973, 0.5299], ["Ga", "4b", 0, 0.5, 0], ["O", "8f", 0.0841, 0.3729, 0.4545], ["O", "8f", 0.098, 0.1341, 0.7419], ["O", "8f", 0.1269, 0.3665, 0.0392], ["O", "8f", 0.1336, 0.4155, 0.7617], ["O", "8f", 0.1346, 0.1396, 0.2293], ["O", "8f", 0.1398, 0.0983, 0.5065]], "relaxed_in": "r²SCAN", "starting_structure": "an ordered model of a disordered alloy, made by putting other elements into a structure from the Materials Project or the Crystallography Open Database and relaxing it with the learned potential PET-OMat"}, "values": {"stable_charges": null, "transition_levels": null}, "ground_state": {"method": "r²SCAN", "program": "our DFT code", "energy_above_hull_meV_per_atom": 19, "magnetic_order": "none"}, "notes_on_the_results": {"notes": ["VASP then ran HSE06 on seven of the defect's structures and on the perfect cell, with the atoms held. Those are the states that were stable in r²SCAN or might become so, and the hybrid hasn't tested any other charge. The valence-band top is the perfect cell's highest level, moved by r²SCAN's step from its k-point to the true top, and the gap of 2.7 eV is HSE06's by our DFT code.", "Its levels in HSE06 aren't settled, since not every run finished soundly.", "Counting from the valence-band top, the study from r²SCAN's energies, in the same gap, has (+2/+1) at 0.80 eV; (+1/−2) at 1.54 eV; (−2/−3) at 1.93 eV.", "These further numbers aren't settled. By HSE06's own states, at +2, +1, 0, −1 and −3, (+2/+1) lies 0.85 eV above the valence-band top, (+1/0) lies 1.19 eV below the conduction-band bottom and (0/−3) lies 0.93 eV below the conduction-band bottom."]}, "run_times": {"this_property": ["Our DFT code, r²SCAN single point (40 atoms, 24 k-points): 13 s on 4 vCPUs (AMD EPYC).", "Our DFT code, HSE06 single point with band energies (40 atoms, 3×3×3 k-mesh, bands at 3 k-points): 5.2 min on 32 vCPUs (AMD EPYC).", "Our DFT code, r²SCAN single point with band energies (40 atoms, 32 k-points, bands at 4 k-points): 14 s on 16 vCPUs (AMD EPYC).", "Our DFT code, r²SCAN DFPT Γ-point phonons, permittivity and Born charges with their ground state (40 atoms, 3×3×3 k-mesh, further k-points of its own for the field's response): 6.8 min on 16 vCPUs (AMD EPYC).", "pydefect, finite-size charge corrections, 71 runs: 1 to 4 s each on 4 vCPUs, summing to 2.9 min.", "Its runs, timed or not, include those on the perfect crystal, and the semilocal search for the defect's structures."]}}